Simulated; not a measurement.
{"formula": "Y2Au6Ga", "space_group": "P-3m1", "property": "Mössbauer parameters", "of": {"nucleus": "197Au"}, "method": {"name": "r²SCAN", "program": "dft", "known_error": "Those of linear gold(I) were 11 to 38% too small, and those of square-planar gold(III) up to 1.9 mm/s off, most of all where the measured one is near zero."}, "notes": ["Spin–orbit coupling is left out, which can move the gradients at and beside Au. In our tests it moved some heavy elements' by next to nothing, and Bi's in Bi₂Se₃ by over half.", "The line was fitted to shifts from −1.47 to +2.45 mm/s, so one outside that range may be further off."], "values": {"sites": {"Au": {"isomer_shift_mm_per_s": null, "quadrupole_splitting_mm_per_s": -0.79, "Vzz_1e21_V_per_m2": -7.31, "asymmetry": 0.35, "Vzz_axis": "at 33° to its shortest bond (to Ga)"}}}, "structure": {"cell": {"a": 6.256, "c": 5.346}, "sites": [["Y", "2d", "1/3", "2/3", 0.1778], ["Au", "6i", 0.1827, 0.8173, 0.6927], ["Ga", "1a", 0, 0, 0]], "relaxed_in": "r²SCAN", "starting_structure": "a guess, made by putting other elements into a known structure and scaling its cell"}, "ground_state": {"method": "r²SCAN", "program": "dft", "energy_above_hull_meV_per_atom": 51, "magnetic_order": "none"}, "notes_on_the_results": {"notes": ["The parameters are for atoms at rest. Velocities are for the γ ray of 77.3 keV. The splitting has the sign of eQVzz, for the ground level's tabulated quadrupole moment Q of +547 mb (Stone, IAEA, INDC(NDS)-0833, 2021).", "At Au the isomer shift comes out as +3.92 mm/s.", "By Löwdin's projections in the DFT code, Au's d orbitals hold 9.67 electrons, and dxy + dx²−y² − (dxz + dyz)/2 − dz² is 0.00, with z along the axis of Vzz. These counts move charge from anions to cations, so they compare only between sites with like neighbours, and to about 0.03 electron. A positive imbalance makes Vzz more positive, but uneven p orbitals, which aren't counted, often outweigh it.", "The isomer shift is against a source in Pt, from the density at the nucleus by a straight line that is fitted to the measured shifts of 12 sites. It misses those by nearly a fifth of their range, so the shift isn't given as a value."]}, "run_times": {"this_property": ["r²SCAN single point with electric field gradients (9 atoms, 2,535 k-points): 2.7 min on 4 vCPUs (Intel Xeon).", "r²SCAN single point with electric field gradients on a coarser k-mesh as a check (9 atoms, 1,200 k-points): 21 s on 4 vCPUs (AMD EPYC).", "r²SCAN single point (9 atoms, 576 k-points): 32 s on 4 vCPUs (Intel Xeon).", "Together these used 14 vCPU-minutes."]}}